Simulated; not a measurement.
{"formula": "Ga3PTe3", "space_group": "Cm", "property": "Raman spectrum", "method": {"name": "harmonic modes at Γ, from force constants by displacements in r²SCAN+rVV10, and Born charges and Raman tensors by perturbation theory in r²SCAN, with Placzek's formula for a powder's areas at 532 nm and 300 K, off resonance", "program": "The DFT code, with our own scripts for the modes, their symmetries and their areas", "known_error": "In our tests on 40 insulators, half of 110 measured Raman lines were met within 1.4%, and nine in ten within 7%."}, "notes": ["Strongest means of largest area. Widths aren't calculated, and a narrow line may stand taller.", "Only a few kinds of bond are examined in naming a mode's motion, so it may also stretch others.", "Stability away from Γ wasn't calculated."], "caution": "Some of these results are doubtful; see the notes after them.", "structure": {"cell": {"a": 13.499, "b": 4.046, "c": 7.1, "beta": 99.13}, "sites": [["Ga", "2a", 0, 0, 0], ["Ga", "2a", 0.2455, 0, 0.7589], ["Ga", "2a", 0.4991, 0, 0.5454], ["P", "2a", 0.0657, 0, 0.7087], ["Te", "2a", 0.3092, 0, 0.4418], ["Te", "2a", 0.5778, 0, 0.2153], ["Te", "2a", 0.8051, 0, 0.9905]], "relaxed_in": "r²SCAN+rVV10", "starting_structure": "a calculated one, made by putting other elements into a structure from the Materials Project or the Crystallography Open Database and relaxing it with the learned potential PET-OMat"}, "values": {"lines_allowed_by_symmetry": 18, "strongest_line_cm-1": null, "strongest_line_percent_of_area": null, "strongest_line_efficiency_1e-9_per_cm_per_sr": null, "total_efficiency_1e-9_per_cm_per_sr": null, "lines": [{"frequency_cm-1": 33, "symmetry": "A″", "area_percent_of_strongest": null, "kinetic_energy_and_motion": "Te 83%"}, {"frequency_cm-1": 50, "symmetry": "A′", "area_percent_of_strongest": null, "kinetic_energy_and_motion": "Te 63%, Ga 34%"}, {"frequency_cm-1": 58, "symmetry": "A″", "area_percent_of_strongest": null, "kinetic_energy_and_motion": "Te 63%, Ga 36%"}, {"frequency_cm-1": 77, "symmetry": "A″", "area_percent_of_strongest": null, "kinetic_energy_and_motion": "Ga 67%, Te 19%"}, {"frequency_cm-1": 81, "symmetry": "A′", "area_percent_of_strongest": null, "kinetic_energy_and_motion": "Te 66%, Ga 33%"}, {"frequency_cm-1": 98, "symmetry": "A′", "area_percent_of_strongest": null, "kinetic_energy_and_motion": "Te 69%, Ga 28%"}, {"frequency_cm-1": 124, "symmetry": "A′", "area_percent_of_strongest": null, "kinetic_energy_and_motion": "Te 84%, Ga 16%"}, {"frequency_cm-1": 163, "symmetry": "A′", "area_percent_of_strongest": null, "kinetic_energy_and_motion": "Te 53%, Ga 41%; stretches Ga–Te"}, {"frequency_cm-1": 172, "symmetry": "A′", "area_percent_of_strongest": null, "kinetic_energy_and_motion": "Te 52%, Ga 42%; stretches Ga–Te"}, {"frequency_cm-1": 177, "symmetry": "A″", "area_percent_of_strongest": null, "kinetic_energy_and_motion": "Ga 63%, Te 37%; stretches Ga–Te"}, {"frequency_cm-1": 184, "symmetry": "A′", "area_percent_of_strongest": null, "kinetic_energy_and_motion": "Ga 73%, Te 22%; stretches Ga–Te"}, {"frequency_cm-1": 184, "symmetry": "A″", "area_percent_of_strongest": null, "kinetic_energy_and_motion": "Ga 63%, Te 36%; stretches Ga–Te"}, {"frequency_cm-1": 214, "symmetry": "A′", "area_percent_of_strongest": null, "kinetic_energy_and_motion": "Ga 76%, Te 24%; stretches Ga–Te"}, {"frequency_cm-1": 234, "symmetry": "A′", "area_percent_of_strongest": null, "kinetic_energy_and_motion": "Ga 79%, Te 20%; stretches Ga–Te"}, {"frequency_cm-1": 243, "symmetry": "A′", "area_percent_of_strongest": null, "kinetic_energy_and_motion": "Ga 76%, Te 23%; stretches Ga–Te"}, {"frequency_cm-1": 305, "symmetry": "A″", "area_percent_of_strongest": null, "kinetic_energy_and_motion": "P 77%, Ga 23%; stretches Ga–P"}, {"frequency_cm-1": 329, "symmetry": "A′", "area_percent_of_strongest": null, "kinetic_energy_and_motion": "P 79%, Ga 20%; stretches Ga–P"}, {"frequency_cm-1": 347, "symmetry": "A′", "area_percent_of_strongest": null, "kinetic_energy_and_motion": "P 83%, Ga 17%; stretches Ga–P"}], "optical_modes_by_where_symmetry_allows_them": {"Raman and infrared": "12A′ + 6A″"}, "mean_electronic_permittivity": null}, "ground_state": {"method": "r²SCAN+rVV10", "program": "dft", "energy_above_hull_meV_per_atom": 43, "magnetic_order": "none"}, "notes_on_the_results": {"notes": ["Those differ slightly, which adds to the error of any difference between the runs, and can by itself fail a check.", "In r²SCAN+rVV10 the crystal has almost no gap, so any laser would be in resonance.", "In r²SCAN+rVV10 the gap is only 0.05 eV, under our limit of 0.1 eV, below which the response to a field may not be converged.", "In r²SCAN+rVV10 the least direct gap is only 0.05 eV, under our limit of 0.7 eV, below which a response of third order depends strongly on the gap, and may not be converged. So the lines' areas, the permittivity and any longitudinal frequency are unsettled, and nothing that rests on them counts as a value.", "Its lines under 50 cm⁻¹ aren't counted among the strongest, in the shares or in the efficiencies. They lie close to the laser's own line, and their areas go nearly as the inverse square of an unsure frequency. As calculated, and in percent of the strongest line above 50 cm⁻¹, the area is under 1 at 33 cm⁻¹.", "By the unsettled areas, the line of largest area above 50 cm⁻¹, at 234 cm⁻¹ and of symmetry A′, has an efficiency of 612829 × 10⁻⁹ per cm and steradian, and 44% of the area of all the transverse lines above 50 cm⁻¹. Together, they have 1395232 × 10⁻⁹ per cm and steradian.", "In the vibration at 234 cm⁻¹, with the largest move of an atom taken as 0.1 Å, the first-order changes of length include +0.03 to +0.07 Å for Ga–P (2.38 to 2.43 Å long, and changing most at 2.40) and −0.14 to +0.03 Å for Ga–Te (2.53 to 2.72 Å long, and changing most at 2.55).", "For the three strongest lines above 50 cm⁻¹ by the unsettled areas, the sites with at least 15% of the kinetic energy are: Ga3 (50%), Te1 (17%) and Ga2 (16%) in the A′ line at 234 cm⁻¹; Ga2 (68%) and Te1 (19%) in the A′ line at 243 cm⁻¹; P (83%) in the A′ line at 347 cm⁻¹. An element's sites are numbered in the structure's order.", "With a least direct gap of only 0.05 eV in r²SCAN+rVV10, the Raman strengths are rough, and in our test a gap of 1.2 eV gave ZnO the wrong strongest line. They grow fast as a gap narrows, so any error in the gap shows in them, and a laser of 2.33 eV that is near the real gap, or above it, gives other strengths, by resonance.", "Polar modes are given at their transverse frequencies, with only the Raman area that is scattered within about 15 cm⁻¹ of those. Their longitudinal and oblique waves scatter at other frequencies, up to 359 cm⁻¹, and are left out of the lines, the total and the shares.", "Spin–orbit coupling, which this spectrum leaves out, closes the crystal's calculated gap, and if it closes the real one these values don't hold.", "The remaining notes are on the crystal's structure and ground state.", "Another structure of this formula, one built by analogy in space group Pmn2_1, lies 9 meV per atom below the crystal.", "In r²SCAN+rVV10, a gap as narrow as this crystal's is often half the real one, or less."]}, "run_times": {"this_property": ["r²SCAN+rVV10 finite-difference Γ-point phonons with their ground state (7 atoms, 432 k-points): 12 min on 16 vCPUs (Intel Xeon).", "r²SCAN+rVV10 finite-difference Γ-point phonons with their ground state (7 atoms, 225 k-points): 3.2 min on 16 vCPUs (Intel Xeon).", "r²SCAN DFPT permittivity and Born charges with their ground state (7 atoms, 225 k-points, 450-point k-mesh for the density and further k-points of its own for the field's response): 69 s on 16 vCPUs (AMD EPYC).", "r²SCAN DFPT Raman tensors and χ⁽²⁾ with their ground state (7 atoms, 144 k-points, 864-point non-uniform k-mesh for the field's response in a reduced basis): 59 min on 16 vCPUs (Intel Xeon).", "r²SCAN DFPT Raman tensors and χ⁽²⁾ with their ground state (7 atoms, 320 k-points, 3,200-point non-uniform k-mesh for the field's response in a reduced basis): 2.3 h on 32 vCPUs (Intel Xeon).", "r²SCAN DFPT Raman tensors and χ⁽²⁾ with their ground state (7 atoms, 600 k-points, 1,575-point k-mesh for the density and further k-points of its own for the field's response): 38 min on 16 vCPUs (Intel Xeon).", "Together these used 103 vCPU-hours."]}}